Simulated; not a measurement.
{"formula": "Mg3HgS4", "space_group": "Pmn2_1", "property": "point defect", "of": {"defect": "interstitial S"}, "method": {"name": "HSE06 supercell at one k-point, with the atoms held where r²SCAN left them after a search in PBEsol, and corrected for its size", "program": "VASP 6.6.1, with our DFT code for the band gap and the permittivities, and pydefect 0.10.1 for the correction", "known_error": "This sort of defect wasn't checked systematically, but donors' levels deeper than 0.1 eV were 0.3 eV from measured ones on average, and anion vacancies' 0.5 eV."}, "notes": ["Charges from +4 to −2 were calculated, in a supercell of 48 atoms whose images lie 9.6 Å apart. There, at one mean-value k-point, away from Γ, VASP relaxed 23 defect structures with PBEsol, and then, with r²SCAN, the best at each charge that the defect held. A relaxation stops, often at its first step in the second functional, once it is predicted to gain under 4 meV more in the first or 8 meV in the second, and that gain is counted. One that runs out of steps may have up to 50 meV left. The size correction (after Kumagai and Oba) uses a static permittivity of 8.0 to 8.7 by axis.", "VASP then ran HSE06 on seven of the defect's structures and on the perfect cell, with the atoms held. Those are the states that were stable in r²SCAN or might become so, and the hybrid hasn't tested any other charge. The valence-band top is the perfect cell's highest level, moved by r²SCAN's step from its k-point to the true top, and the gap of 3.2 eV is HSE06's by our DFT code. These values leave out spin–orbit coupling, which hardly changes the ground state's gap.", "The remaining notes are on the crystal's structure and ground state.", "The gap in r²SCAN is typically 20 to 30% too narrow, by our tests."], "caution": "Some of these results are doubtful; see the notes after them.", "structure": {"cell": {"a": 8.114, "b": 7.025, "c": 6.585}, "sites": [["Mg", "2a", 0, 0.1684, 0], ["Mg", "4b", 0.2501, 0.6662, 0.0005], ["Hg", "2a", 0, 0.8333, 0.4975], ["S", "2a", 0, 0.1791, 0.6277], ["S", "2a", 0, 0.8351, 0.1064], ["S", "4b", 0.2413, 0.3389, 0.1282]], "relaxed_in": "r²SCAN", "starting_structure": "a calculated one from the Alexandria database"}, "values": {"host_band_gap_eV": 3.22, "stable_charges": [4, 2, 0, -2], "further_charges_may_be_stable": true, "transition_levels": [{"charges": "+4/+2", "above_valence_band_eV": 0.03, "below_conduction_band_eV": 3.19}, {"charges": "+2/0", "above_valence_band_eV": 0.9, "below_conduction_band_eV": 2.32}, {"charges": "0/-2", "above_valence_band_eV": 2.9, "below_conduction_band_eV": 0.32}]}, "ground_state": {"method": "r²SCAN", "program": "our DFT code", "energy_above_hull_meV_per_atom": 29, "magnetic_order": "none"}, "notes_on_the_results": {"notes": ["As the Fermi level rises through the gap, the defect's charge goes from +4 to +2, then 0, then −2. (+4/+2) lies 0.03 eV above the valence-band top and 3.19 eV below the conduction-band bottom. It takes more than one electron at once (negative U), and there the charge +3 lies 0.48 eV higher. (+2/0) lies 0.90 eV above the valence-band top and 2.32 eV below the conduction-band bottom. It takes more than one electron at once (negative U), and there the charge +1 lies 0.16 eV higher. (0/−2) lies 2.90 eV above the valence-band top and 0.32 eV below the conduction-band bottom. It takes more than one electron at once (negative U), and there the charge −1 lies 0.58 eV higher.", "Counting from the valence-band top, the study from r²SCAN's energies, in the same gap, has (+4/+2) at 0.03 eV; (+2/0) at 0.83 eV; (0/−2) at 2.82 eV.", "At a charge of −2, it has 1 Hg at 2.39 Å and 4 Mg at 2.58 to 2.66 Å, and one S atom has moved 0.9 Å away from it. At a charge of 0, it has 1 S at 2.12 Å, 2 Mg at 2.56 Å and 1 Hg at 2.56 Å, and one S atom has moved 1.1 Å away from it. At a charge of +2, it has 2 S at 2.06 to 2.12 Å, and one Mg atom has moved 1.1 Å away from it. At a charge of +4, it has 3 S at 2.06 to 2.11 Å, and one Mg atom has moved 2.4 Å away from it.", "At a charge of +4 at least one starting structure didn't settle, or rearranged the whole cell, and is left out. That near the valence-band top, and at so high a charge, (+4/+2) may not lie in the gap at all, given the error of the correction for the cell's size. The search stops at a charge of +4, though the defect has more electrons to lose. So a level may be missing where the Fermi level is low.", "Only its likeliest places were calculated, so a lower one may have been missed. At a charge of +4 it has pushed one Mg so far that it may have taken that atom's site, and left that atom as the interstitial. The two may then cost less apart. Only the nearest neighbours are listed, so longer bonds may be left out.", "In the study in r²SCAN, the last hole at a charge of +4 is bound hardly more deeply, if at all, than one that traps itself in the perfect crystal, which gains 0.28 eV with its self-interaction avoided. So it may belong or pass to the host, and that charge may not be stable. HSE06 often makes so wide a gap too narrow, by a few tenths of an eV or, in the widest, by over 2 eV, so levels may lie further from one edge or both than is given, and one just inside the true gap may be missed."]}, "run_times": {"this_property": ["Our DFT code, r²SCAN single point (16 atoms, 36 k-points): 15 s on 4 vCPUs (AMD EPYC).", "Our DFT code, HSE06 single point (16 atoms, 36 k-points): 96 s on 16 vCPUs (AMD EPYC).", "Our DFT code, r²SCAN single point with band energies (16 atoms, 54 k-points, bands at 4 k-points): 17 s on 4 vCPUs (AMD EPYC).", "Our DFT code, r²SCAN DFPT Γ-point phonons, permittivity and Born charges with their ground state (16 atoms, 48 k-points, further k-points of its own for the field's response): 66 s on 16 vCPUs (AMD EPYC).", "pydefect, finite-size charge corrections, 30 runs: 2 to 3 s each on 4 vCPUs, summing to 67 s.", "Its runs, timed or not, include those on the perfect crystal, and the semilocal search for the defect's structures."]}}